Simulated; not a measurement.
{"formula": "Y2RuAl", "space_group": "P4/mmm", "property": "optical response and colour of a metal", "method": {"name": "r²SCAN", "program": "dft", "known_error": "In our tests on 21 metals, its reflectance near 633 nm missed the measured one by 4 percentage points in the median, but by 19 to 28 in copper, TiN and AuAl₂, and in an earlier test by 38 in VN."}, "notes": ["The spectrum is that of independent particles, without local fields or spin–orbit coupling. The free electrons' damping isn't calculated, but taken as 0.1 eV. The transitions between bands are smeared by 0.1 eV, and their lifetimes, which would smooth peaks and dips, are left out.", "A reflectance is a flat surface's at normal incidence, and the colour is that of its mirror reflection in daylight. They and ε are means over polarisations. The film is free-standing and has that mean ε, and the sunlight is AM1.5G. The sphere is far smaller than the wavelength, and a value for a range is a mean over photon energy.", "The lowest plasmon is taken as the first energy at which ε₁ rises through zero with an ε₂ under 2, or under 5 if that zero is sharp. The strongest peak of energy loss can lie far higher. Over 8 eV ε₁ often grazes zero, so the plasmon can be many eV wide, and another zero could have counted. Its energy hasn't been tested against measurement."], "structure": {"cell": {"a": 3.501, "c": 7.073}, "sites": [["Y", "2g", 0, 0, 0.2288], ["Ru", "1c", 0.5, 0.5, 0], ["Al", "1d", 0.5, 0.5, 0.5]], "relaxed_in": "r²SCAN", "starting_structure": "a calculated one from the Open Quantum Materials Database"}, "values": {"unscreened_plasma_energy_of_free_electrons_eV": 4.64, "least_unscreened_plasma_energy_over_polarisations_eV": 4.46, "polarisation_of_plasmon_and_onset": "along c", "lowest_plasmon_eV": 12.75, "interband_onset_eV": null, "reflectance_percent": {"450 nm": 51, "550 nm": 49, "633 nm": 53, "650 nm": 54}, "permittivity_at_633_nm": {"ε1": 1.3, "ε2": 21}, "interband_ε2": {"0.5 eV": 16, "0.75 eV": 19, "1 eV": 16, "1.25 eV": 13, "1.5 eV": 18, "2 eV": 20, "3 eV": 16, "5 eV": 7.8}, "colour_CIELAB": {"L*": 76, "a*": 3, "b*": 0, "C*": 3}, "sunlight_absorbed_by_an_opaque_piece_percent": 46, "daylight_through_a_10_nm_film_percent": 25, "width_of_hyperbolic_range_eV": 0.0, "absorption_of_a_small_sphere_in_water_um2_per_um3": {"400 to 700 nm": 14, "700 to 1350 nm": 6.1}, "mean_interband_ε2_from_800_to_2500_nm": 16}, "ground_state": {"method": "r²SCAN", "program": "dft", "energy_above_hull_meV_per_atom": 88, "magnetic_order": "none"}, "notes_on_the_results": {"notes": ["The free electrons' plasma energy is 4.64 eV (4.5 across c and 5.0 along c). The plasmon is given for light polarised along c, where the crystal conducts best. That polarisation's ε₁ first rises through zero at 1.05 eV, but with an ε₂ of 6.3 that is too damped to count as a plasmon. The lowest zero that is sharp, or has little loss, is the plasmon at 12.75 eV.", "Up to 8 eV, the mean ε₂ of the transitions between bands has a local peak of 27 at 1.7 eV. For light polarised along c, the ε₂ of the transitions between bands is already over 1 at 0.3 eV, the lowest energy that is looked at, so no onset is given. A clear window, in which it stays under 1 just above the plasmon, is looked for only where the plasmon lies under 5 eV.", "At 633 nm, depending on the polarisation, it reflects 54% across c and 52% along c, a contrast of 2 points.", "Between 0.5 and 5 eV, a small sphere of it in water absorbs with its most prominent peak at 1.00 eV, where its cross-section for each volume is 8.6 μm² per μm³ and ε is −3.0 + 6.2i for the polarisation that absorbs most. By 5 eV that cross-section has risen further, to 63. The sphere's plasmon needs ε₁ near −3.5 and a small ε₂.", "From 2.62 eV to 2.97 eV, ε₁ is negative for one polarisation and positive for another, and that is the widest of several such stretches. But to count as hyperbolic it has to be larger in size than ε₂ in both, and no such range is 0.05 eV wide. Within that stretch it comes nearest at 2.80 eV, where ε is 1.5 + 17i across c and −1.4 + 17i along c.", "The remaining notes are on the crystal's structure and ground state.", "Another structure of this formula, one built by analogy with a form of Ce₂RuAl, in space group P6_3cm, lies 26 meV per atom below the crystal."]}, "run_times": {"this_property": ["r²SCAN single point with independent-particle optics (4 atoms, 648 k-points, 324-point k-mesh for the optics, 62 bands, k·p interpolation between the k-points): 48 s on 4 vCPUs (Intel Xeon)."]}}